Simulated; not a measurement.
{"what": "the Si 2p and O 1s XPS lines at a defect", "defect": "a vacancy of O", "place": "1.7 Å into the amorphous SiO₂ from interface 1, amorphous Al₂O₃ under amorphous SiO₂", "stack": "amorphous Al₂O₃ on amorphous SiO₂", "series": ["XPS lines: the O vacancy in a stack of amorphous Al₂O₃ on amorphous SiO₂, by its depth at interface 1, amorphous Al₂O₃ under amorphous SiO₂"], "model": "The clean cell has 235 atoms and is 11.0 × 11.0 Å in the plane. It repeats 11 Å of amorphous Al₂O₃ and 13 Å of amorphous SiO₂, with no vacuum. The periodic stack has 11 Å of amorphous Al₂O₃ and 13 Å of amorphous SiO₂, with two abrupt interfaces and no hydrogen. Both glasses were melted and quenched together, with walls to keep their cations from mixing, on the learned potential NEP89, and then annealed on the learned potential PET-MAD, while a restraint kept the layers from polarising along the normal. This one was chosen from 8 that r²SCAN relaxed, by their energies, gaps, built-in fields and odd coordinations. r²SCAN aged it by keeping whichever of 140 local disturbances lowered it, and relaxed its atoms and its period at a fixed area. It is one model of many possible local structures.", "method": "XPS binding energies by ΔSCF in VASP 6.6.1, with plane waves to 420 eV and PAW potentials, in the screened hybrid HSE06, the meta-GGA r²SCAN and the GGA PBEsol, each self-consistent. A binding energy is the total energy with one core electron taken from one atom, less the ground state's, with the atoms held. The valence electrons relax about the hole. The hole is spherical and has no spin, and the other core electrons are frozen, so there are no multiplets, spin–orbit splittings, satellites or widths. The structures were relaxed beforehand in our DFT code's HSE06. The runs have the one k-point (¼, ¼, ¼). The electron leaves the cell, and the hole's periodic images are removed by this study's own solution of Komsa and Pasquarello's model, with the layers' calculated optical permittivities. That leaves a lone hole at its nearest interface, with the thick layer on each side going on for ever, and with any layer of under 8.5 Å between them as it is. No layer has free carriers. The defect has the lowest form that a search found near its site, from starts that were built by rule or proposed by learned potentials. It's named as it was built, and its bonds show what it became. Only a few of the added and near atoms have a hole. Most near ones were picked for a bond to an added atom or for the largest change of their potential in our DFT code, so they aren't typical. Each charge has the spin that a search for lower electronic states found in our DFT code, and keeps it with the hole. Of the charges that stayed at the defect, those given are up to three that HSE06 has lowest as the Fermi level crosses the gap of amorphous Al₂O₃, with the one at its top, and the neutral one of a bare O vacancy. None under −4 was tried, and those over +4 only for some impurities and added protons. The defect's own images are removed by that model too, with static permittivities, and its cell is lined up with the clean stack at the far atoms. The PAW files are Al_GW, O and Si_GW. VASP's warning from BRMIX comes once, as a charged cell's run starts from neutral atoms' densities, and is harmless there. Where mixing didn't settle, a run went on by direct minimisation, and any error from FEXCP is that first try's.", "known_errors": "Against measurements, this study's HSE06 values (r²SCAN's at metals) were off on average by 0.32 eV (28.4%) in 55 shifts of atoms at interfaces or defects (with the right sign in 50 of the 51 of 0.3 eV or more), 0.33 eV (12.1%) in 16 shifts between layers (with the right sign in 16 of the 16 of 0.3 eV or more) and 0.42 eV (42% of a typical shift of 1 eV) in 38 lines counted from another element's or from a metal's Fermi level. Our marks are 25% with nine right signs in ten for each of the first two groups, and 0.5 eV for the third. By those, the first misses. Without GeO₂'s values, whose miss led us to change Ge's PAW file, the first group was 0.29 eV (26.6%) off, and the first misses. 49 more measured values have no calculated one. A measured peak's assignment to a bonding is itself often inferred, and some were measured on another shell, as Ga's and Ge's 3d. Of the shifts in the first two groups, Si's 36 were 0.20 eV (10.8%) off; O's 12 were 0.50 eV (32.1%) off. As a test of the frozen core, HSE06's shifts between gas molecules were set against all-electron ΔSCF in PySCF: Si 2p was, on average over 5 shifts, 0.26 eV (12%) too large; O 1s was, on average over 15 shifts, 0.02 eV (1%) off. In r²SCAN, a cell of twice the area moved six shifts in three clean stacks by up to 0.04 eV (4% of a shift of 1 eV), and a 4 × 4 mesh of k-points by up to 0.01. A shift between two layers includes this model's interface dipole. Its error can only be judged from the band offsets, which have the functional's own error too. Over this study's defects the size checks average 0.02, 0.03 and 0.07 eV at charges 0, ±1 and ±2 (about 9, 3 and 6% of the initial-state changes), though far-reaching forms have none. At ±3 and ±4, where few have one, the correction for the defect's images averages 0.4 eV (25%). No higher charge has one, so those are the least sure. ", "notes": ["With the defect in charge +2, Si156 lies 1.3 Å from its own site in the clean stack; in a cell of twice the area, where it may have relaxed to another form, the potential at these atoms differs by up to 0.41 eV in our DFT code's HSE06."], "conventions": "A shift is positive where the binding energy is higher, and counts from a layer's mean line in the clean stack: Si 2p from that of the amorphous SiO₂ and O 1s from that of the amorphous Al₂O₃. A mean line is that of the layer's regular inner atoms, with their mean initial state and the mean screening of up to three of them. A shift's initial-state part is that of the core's Kohn–Sham level in the ground state, and its final-state part is the rest, which comes from how the hole is screened. Each binding energy is calculated as a difference from the same line in a gas, and put on an absolute scale by the measured Si 2p at 107.3 eV in SiH₄ (as given in Ozaki, arXiv:1607.05544, 2016) and O 1s at 539.9 eV in H₂O (as given in Huang, J. Chem. Theory Comput., 20, 7990, 2024). A shift uses no measured value. The valence edge of amorphous Al₂O₃ is its bulk's, at the layer's middle in the clean stack, in each functional's own bands, and a crystal's includes spin–orbit coupling. Its distance from this cell's last filled level is our DFT code's, with r²SCAN's for PBEsol. A measurement from the Fermi level is higher by that level's height over the edge. An IAO charge is an atom's charge in our DFT code's intrinsic atomic orbitals, in HSE06, without the hole. Atoms keep their numbers in the clean stack. A depth counts from the plane that divides two layers, which an interface's own atoms can lie on either side of. Interface 1 is amorphous Al₂O₃ under amorphous SiO₂. Interface 2 is amorphous Al₂O₃ over amorphous SiO₂. Added atoms follow the last. A change is an atom's binding energy with the defect, less its own in the clean stack. Places in Å count from the defect's centre, with z across the layers. A size check is what a cell of twice the area, relaxed again, would add to a line's initial-state part, going by the potential at that atom in our DFT code's HSE06. The values don't include it.", "mean_lines_of_the_clean_stack": [{"line": "O 1s", "layer": "amorphous Al₂O₃", "inner_atoms": 36, "of_which_a_hole_counts_in_the_mean": 3, "shift_eV": "the zero", "O 1s binding energy from the valence edge of amorphous Al₂O₃, eV": {"HSE06": 528.57, "r²SCAN": 529.46, "PBEsol": 529.8}, "standard_deviation_of_their_initial_state_shifts_in_PBEsol_eV": 0.51, "slope_of_the_layer's_initial_state_shifts_along_z_in_PBEsol_eV_per_nm": -0.09, "part of the line that is screening by the other layers, in the continuum model, eV": 0.03}, {"line": "Si 2p", "layer": "amorphous SiO₂", "inner_atoms": 17, "of_which_a_hole_counts_in_the_mean": 3, "shift_eV": "the zero", "Si 2p binding energy from the valence edge of amorphous Al₂O₃, eV": {"HSE06": 100.19, "r²SCAN": 101.01, "PBEsol": 101.13}, "standard_deviation_of_their_initial_state_shifts_in_PBEsol_eV": 0.2, "slope_of_the_layer's_initial_state_shifts_along_z_in_PBEsol_eV_per_nm": -0.02, "part of the line that is screening by the other layers, in the continuum model, eV": -0.04}, {"line": "O 1s", "layer": "amorphous SiO₂", "inner_atoms": 33, "of_which_a_hole_counts_in_the_mean": 3, "shift_eV": {"HSE06": 0.68, "r²SCAN": 0.68, "PBEsol": 0.68}, "O 1s binding energy from the valence edge of amorphous Al₂O₃, eV": {"HSE06": 529.25, "r²SCAN": 530.14, "PBEsol": 530.48}, "standard_deviation_of_their_initial_state_shifts_in_PBEsol_eV": 0.16, "slope_of_the_layer's_initial_state_shifts_along_z_in_PBEsol_eV_per_nm": -0.02, "part of the line that is screening by the other layers, in the continuum model, eV": -0.04}], "the_same_atoms_in_the_clean_stack": [{"atom": "Si156", "place": "1.0 Å into the amorphous SiO₂ from interface 1", "bonds_angstrom": {"O55": 1.594, "O124": 1.605, "O166": 1.617, "O54": 1.617}, "iao_charge": 1.82, "Si 2p shift, eV": {"HSE06": -0.55, "r²SCAN": -0.54, "PBEsol": -0.53}, "parts_of_PBEsol's_shift_eV": {"initial_state": -0.41, "final_state": -0.12}}, {"atom": "Si162", "place": "0.8 Å into the amorphous SiO₂ from interface 1", "bonds_angstrom": {"O57": 1.6, "O80": 1.612, "O124": 1.612, "O224": 1.657}, "iao_charge": 1.82, "Si 2p shift, eV": {"HSE06": -0.43, "r²SCAN": -0.43, "PBEsol": -0.42}, "parts_of_PBEsol's_shift_eV": {"initial_state": -0.28, "final_state": -0.14}}, {"atom": "O128", "place": "0.6 Å into the amorphous Al₂O₃ from interface 1", "bonds_angstrom": {"Si132": 1.593, "Al38": 1.718}, "bond_angles_degrees": [109], "iao_charge": -0.93, "O 1s shift, eV": {"HSE06": -0.55, "r²SCAN": -0.55, "PBEsol": -0.55}, "parts_of_PBEsol's_shift_eV": {"initial_state": -0.85, "final_state": 0.3}}], "with_the_defect": [{"charge": "+2", "net_spin_moment_mu_B": 0, "Fermi levels at which our DFT code's HSE06 has it lowest of the charges that stayed at the defect, in eV over the valence edge of amorphous Al₂O₃ where that layer comes nearest, in a gap of 5.44 eV": [0.0, 2.7], "place": "1.7 Å into the amorphous SiO₂ from interface 1", "new_bonds_angstrom": {"Al13–O178": 1.88, "O110–Si156": 1.78, "O128–Si162": 1.81}, "broken_bonds_angstrom": {"Al8–O178": 3.12, "Al47–O116": 2.82}, "atoms_with_a_hole": [{"atom": "Si156", "which": "2.9 Å from the defect's centre", "place": "0.5 Å into the amorphous SiO₂ from interface 1", "bonds_angstrom": {"O55": 1.578, "O54": 1.582, "O166": 1.601, "O110": 1.781}, "iao_charge": 1.79, "Si 2p shift, eV": {"HSE06": 1.4, "r²SCAN": 1.36, "PBEsol": 1.28}, "parts_of_PBEsol's_shift_eV": {"initial_state": 1.46, "final_state": -0.18}, "change_eV": {"HSE06": 1.94, "r²SCAN": 1.91, "PBEsol": 1.81}, "parts_of_PBEsol's_change_eV": {"initial_state": 1.87, "final_state": -0.06}, "size_check_eV": -0.41}, {"atom": "Si162", "which": "2.8 Å from the defect's centre", "place": "0.4 Å into the amorphous SiO₂ from interface 1", "bonds_angstrom": {"O57": 1.577, "O224": 1.579, "O80": 1.593, "O128": 1.807}, "iao_charge": 1.83, "Si 2p shift, eV": {"HSE06": 1.09, "r²SCAN": 1.06, "PBEsol": 0.98}, "parts_of_PBEsol's_shift_eV": {"initial_state": 1.17, "final_state": -0.19}, "change_eV": {"HSE06": 1.52, "r²SCAN": 1.49, "PBEsol": 1.4}, "parts_of_PBEsol's_change_eV": {"initial_state": 1.45, "final_state": -0.05}, "size_check_eV": -0.27}, {"atom": "O128", "which": "4.6 Å from the defect's centre", "place": "0.5 Å into the amorphous Al₂O₃ from interface 1", "bonds_angstrom": {"Si132": 1.665, "Si162": 1.807, "Al38": 1.894}, "bond_angles_degrees": [110, 115, 136], "iao_charge": -0.85, "O 1s shift, eV": {"HSE06": 3.28, "r²SCAN": 3.25, "PBEsol": 3.09}, "parts_of_PBEsol's_shift_eV": {"initial_state": 2.92, "final_state": 0.17}, "change_eV": {"HSE06": 3.84, "r²SCAN": 3.8, "PBEsol": 3.64}, "parts_of_PBEsol's_change_eV": {"initial_state": 3.77, "final_state": -0.13}, "size_check_eV": -0.39}], "near_atoms_angstrom": {"O166": [-1.67, -1.84, -0.7], "O121": [2.46, -0.86, -0.37], "Si162": [-0.04, 2.46, -1.27], "O80": [-0.5, 2.76, 0.23], "O224": [-1.18, 1.63, -1.97], "O57": [1.35, 1.85, -1.69], "Si156": [-0.37, -2.68, -1.11], "O66": [2.28, 0.81, 1.64], "O54": [0.45, -1.93, -2.24], "O55": [0.38, -2.96, 0.25], "Si150": [3.25, 0.21, 0.53], "O61": [0.49, -0.28, 3.35], "Si131": [-2.05, 2.75, 0.83], "Si147": [1.67, 0.81, 3.14], "O222": [-2.09, 2.04, 2.26], "O171": [-3.07, 2.08, -0.21], "Al11": [2.41, 1.16, -2.84], "O128": [0.0, 4.05, -2.13]}, "PBEsol's initial-state changes of the near atoms' lines, with no hole, eV": {"O166 1s": 1.75, "O121 1s": 0.7, "Si162 2p": 1.45, "O80 1s": 1.38, "O224 1s": 0.37, "O57 1s": 1.21, "Si156 2p": 1.87, "O66 1s": 0.69, "O54 1s": 1.47, "O55 1s": 1.5, "Si150 2p": 0.74, "O61 1s": 0.54, "Si131 2p": 1.07, "Si147 2p": 0.57, "O222 1s": 0.82, "O171 1s": 1.0, "Al11 2p": 0.86}}, {"charge": "0", "net_spin_moment_mu_B": 0, "Fermi levels at which our DFT code's HSE06 has it lowest of the charges that stayed at the defect, in eV over the valence edge of amorphous Al₂O₃ where that layer comes nearest, in a gap of 5.44 eV": [2.71, 5.44], "place": "1.7 Å into the amorphous SiO₂ from interface 1", "new_bonds_angstrom": {"Si156–Si162": 2.31}, "atoms_with_a_hole": [{"atom": "Si156", "which": "1.5 Å from the defect's centre", "place": "1.0 Å into the amorphous SiO₂ from interface 1", "bonds_angstrom": {"O55": 1.619, "O54": 1.633, "O166": 1.633, "Si162": 2.315}, "iao_charge": 1.37, "Si 2p shift, eV": {"HSE06": -1.2, "r²SCAN": -1.24, "PBEsol": -1.14}, "parts_of_PBEsol's_shift_eV": {"initial_state": -0.61, "final_state": -0.53}, "change_eV": {"HSE06": -0.65, "r²SCAN": -0.7, "PBEsol": -0.61}, "parts_of_PBEsol's_change_eV": {"initial_state": -0.2, "final_state": -0.41}, "size_check_eV": -0.01}, {"atom": "Si162", "which": "1.4 Å from the defect's centre", "place": "0.8 Å into the amorphous SiO₂ from interface 1", "bonds_angstrom": {"O57": 1.614, "O80": 1.627, "O224": 1.669, "Si156": 2.315}, "iao_charge": 1.41, "Si 2p shift, eV": {"HSE06": -1.05, "r²SCAN": -1.1, "PBEsol": -1.0}, "parts_of_PBEsol's_shift_eV": {"initial_state": -0.47, "final_state": -0.53}, "change_eV": {"HSE06": -0.62, "r²SCAN": -0.67, "PBEsol": -0.58}, "parts_of_PBEsol's_change_eV": {"initial_state": -0.19, "final_state": -0.39}, "size_check_eV": -0.02}, {"atom": "O128", "which": "4.7 Å from the defect's centre", "place": "0.5 Å into the amorphous Al₂O₃ from interface 1", "bonds_angstrom": {"Si132": 1.598, "Al38": 1.727}, "bond_angles_degrees": [109], "iao_charge": -0.93, "O 1s shift, eV": {"HSE06": -0.52, "r²SCAN": -0.52, "PBEsol": -0.52}, "parts_of_PBEsol's_shift_eV": {"initial_state": -0.82, "final_state": 0.3}, "change_eV": {"HSE06": 0.04, "r²SCAN": 0.03, "PBEsol": 0.03}, "parts_of_PBEsol's_change_eV": {"initial_state": 0.03, "final_state": 0.0}, "size_check_eV": -0.01}], "near_atoms_angstrom": {"Si162": [-0.18, 1.02, -0.89], "Si156": [-0.04, -1.28, -0.68], "O80": [-0.64, 2.1, 0.23], "O55": [0.63, -2.27, 0.41], "O166": [-1.61, -1.74, -0.64], "O57": [1.06, 1.42, -1.83], "O224": [-1.49, 0.93, -1.92], "O54": [0.49, -1.66, -2.18], "O121": [2.65, -0.68, -0.56], "O66": [2.37, 0.64, 1.67], "Si131": [-2.14, 2.56, 0.73], "O61": [0.51, -0.26, 3.37], "Si150": [3.4, 0.25, 0.5], "Si147": [1.72, 0.8, 3.12], "O222": [-2.33, 1.98, 2.22], "O171": [-3.23, 1.98, -0.29], "Al11": [2.43, 1.1, -2.79], "O128": [0.28, 4.19, -2.13]}, "PBEsol's initial-state changes of the near atoms' lines, with no hole, eV": {"Si162 2p": -0.19, "Si156 2p": -0.2, "O80 1s": 0.14, "O55 1s": 0.02, "O166 1s": -0.04, "O57 1s": 0.04, "O224 1s": -0.05, "O54 1s": -0.11, "O121 1s": 0.21, "O66 1s": 0.17, "Si131 2p": 0.1, "O61 1s": 0.09, "Si150 2p": 0.15, "Si147 2p": 0.1, "O222 1s": 0.0, "O171 1s": 0.0, "Al11 2p": 0.09}}], "agreement_of_the_functionals_on_the_changes": {"margin": 0.1, "all methods": {"on_each_atom's_sign": {"agree": 5, "disagree": 0, "too_close_to_tell": 1}, "on_each_pair's_order": {"agree": 14, "disagree": 0, "too_close_to_tell": 1}}, "r²SCAN against HSE06": {"on_each_atom's_sign": {"agree": 5, "disagree": 0, "too_close_to_tell": 1}, "on_each_pair's_order": {"agree": 14, "disagree": 0, "too_close_to_tell": 1}, "mean_difference": -0.035, "mean_absolute_difference_as_percent_of_the_mean_size": 2.4, "mean_absolute_difference_in_changes_between_atoms_as_percent_of_their_mean_size": 0.9}, "PBEsol against HSE06": {"on_each_atom's_sign": {"agree": 5, "disagree": 0, "too_close_to_tell": 1}, "on_each_pair's_order": {"agree": 14, "disagree": 0, "too_close_to_tell": 1}, "mean_difference": -0.0633, "mean_absolute_difference_as_percent_of_the_mean_size": 6.3, "mean_absolute_difference_in_changes_between_atoms_as_percent_of_their_mean_size": 5.8}}, "median minutes for one hole on 32 CPUs, with each functional starting from the last one's orbitals": {"PBEsol": 2.9, "r²SCAN": 3.1, "HSE06": 12.8}, "run_times": ["single points of the ground state in VASP, in PBEsol, then r²SCAN, then HSE06, 3 runs (234 to 235 atoms): 1,640 to 2,180 s each on 32 vCPUs (AMD EPYC).", "single points with a core hole in VASP, in PBEsol, then r²SCAN, then HSE06, 18 runs (234 to 235 atoms): 880 to 2,038 s each on 32 vCPUs (AMD EPYC, Intel Xeon)."]}